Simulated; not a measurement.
{"formula": "Cs2VTe3", "space_group": "Cmcm", "property": "magnetic ordering temperature, exchange couplings and magnons", "method": {"name": "r²SCAN+rVV10 fit to collinear orders' energies, with a classical Monte Carlo", "program": "The DFT code and UppASD 6.0.2", "known_error": "On insulators in our tests, it came within a quarter of the measured ordering temperature for 8 of 17, and was mostly too high."}, "notes": ["These values belong to the calculated collinear order, which may well not be the real one, and another order would have others.", "The couplings are from the energies of collinear orders, with the relaxed crystal held. 10 runs were made, in cells of up to 24 atoms. The k-meshes have 24 to 36 points.", "The Curie–Weiss temperature is much rougher than an ordering temperature, and can have the wrong sign where couplings compete.", "A coupling's neighbours are the number of such pairs that an atom of its first site has, on average.", "With the same couplings, quantum spins S would have mean-field and Curie–Weiss temperatures (S + 1)/S times as large as these classical ones.", "The values leave out spin–orbit coupling.", "The remaining notes are on the crystal's structure and ground state.", "Without a U, the gap in r²SCAN+rVV10 of a compound with moments on an open d shell can be several times too narrow.", "r²SCAN+rVV10 can choose the wrong magnetic order, or give one to a crystal that really has none."], "caution": "Some of these results are doubtful; see the notes after them.", "values": {"neel_temperature_K": null, "mean_field_temperature_K": 250, "curie_weiss_temperature_K": 250, "model_keeps_the_order": true, "magnon_bandwidth_meV": 288, "mean_spins_with_what_they_induce_μB": {"V": 1.0}, "chief_couplings": [{"pair": "V–V", "distance_Å": 4.06, "neighbours": 2, "J_meV": 36.0}, {"pair": "V–V", "distance_Å": 7.33, "neighbours": 2, "J_meV": -3.6}]}, "structure": {"cell": {"a": 13.196, "b": 10.11, "c": 7.327}, "sites": [["Cs", "8g", 0.1526, 0.1709, 0.25], ["V", "4c", 0, 0.5862, 0.25], ["Te", "4c", 0, 0.8361, 0.25], ["Te", "8e", 0.3664, 0, 0]], "relaxed_in": "r²SCAN+rVV10", "starting_structure": "a calculated one from the Open Quantum Materials Database"}, "ground_state": {"method": "r²SCAN+rVV10", "program": "dft", "energy_above_hull_meV_per_atom": 14, "magnetic_order": "antiferromagnetic", "kind_of_order_is_decided_in_this_method": false}, "notes_on_the_results": {"notes": ["They are fitted to E = −Σ J e·e over pairs of unit vectors, so a positive J favours parallel spins. There are 3 couplings, out to 8.2 Å, which take in those of longer bonds. Of the couplings, 1 is too small to tell from none, and taken as none. The fit misses the energies by 0.51 meV per spin, where those energies span 73 meV per spin.", "All of one atom's couplings add up to: V +64.7 meV.", "In the model this order is stable against every small turn, so no spiral, canting or other order lies lower.", "In a classical Monte Carlo (UppASD) it orders at 5.5 K, against 250 K in mean field. Its couplings of over a twentieth of the strongest join the spins only into chains. The Monte Carlo's figure then rests on what little holds the order together, and on the shape of the sample that was simulated, so it isn't given as a value. Whether and where the real crystal orders would also depend on quantum fluctuations and on the anisotropy, which is left out.", "The magnons are from linear spin-wave theory without anisotropy, and a softer mode lies below the long waves, so no speed is given for them.", "The remaining notes are on the crystal's structure and ground state.", "The magnetic order is undecided, since the lowest states are too close to rank with confidence.", "The gap depends on the order: in r²SCAN+rVV10 and on the same k-points, another state, with a net moment of 1.0 μB per formula unit, has a gap that is 0.05 eV narrower.", "The ground state's band edges weren't searched for again with spin–orbit coupling, so its gap with that may be too wide."]}, "run_times": {"this_property": ["r²SCAN+rVV10 single point, 8 runs (24 atoms, 24 k-points, spin-polarised): 25 to 31 s each on 16 vCPUs (Intel Xeon), summing to 3.6 min.", "r²SCAN+rVV10 single point, 2 runs (12 atoms, 36 k-points, spin-polarised): 39 to 59 s each on 4 vCPUs (Intel Xeon).", "UppASD, classical Heisenberg Monte Carlo temperature scan with the model's ground state and spin waves (4 spins and 8 couplings per cell, supercells of some thousands of spins): 27 s on 16 vCPUs (AMD EPYC).", "Together these used 72 vCPU-minutes."]}}